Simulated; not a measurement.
{"formula": "ZnIn2O4", "space_group": "Fd-3m", "property": "effective masses", "method": {"name": "r²SCAN without spin–orbit coupling or phonons, as the bare bands' conductivity masses, averaged over each edge's carriers at 300 K", "program": "The DFT code and BoltzTraP2 26.3.1"}, "notes": ["The distance to the next band is the least at one k-point, among the states within 0.1 eV of the edge.", "The remaining notes are on the crystal's structure and ground state.", "The gap of an oxide of Zn, Cd, In or tetravalent Sn in r²SCAN is often half the real one."], "caution": "Some of these results are doubtful; see the notes after them.", "structure": {"origin_choice": 2, "cell": {"a": 8.925}, "sites": [["Zn", "8a", 0.125, 0.125, 0.125], ["In", "16d", 0.5, 0.5, 0.5], ["O", "32e", 0.256, 0.256, 0.256]], "relaxed_in": "r²SCAN", "starting_structure": "a calculated one from the Materials Project"}, "values": {"electron_mass_mₑ": 0.22, "electron_density_of_states_mass_mₑ": 0.22, "effective_density_of_conduction_states_at_300_K_per_cm3": 2.5e+18, "conduction_bottom_at": "Γ", "distance_to_the_next_conduction_band_eV": 3.58, "hole_mass_mₑ": 5.2, "hole_density_of_states_mass_mₑ": 26, "effective_density_of_valence_states_at_300_K_per_cm3": 3.2e+21, "valence_top_at": "L", "distance_to_the_next_valence_band_eV": 0.0}, "ground_state": {"method": "r²SCAN", "program": "dft", "energy_above_hull_meV_per_atom": 33, "magnetic_order": "none"}, "notes_on_the_results": {"notes": ["Two bands meet at the valence top.", "The remaining notes are on the crystal's structure and ground state.", "Learned potentials relaxed some other structures of this formula and put them higher, and DFT didn't calculate them, so one may still be lower."], "on_the_method": {"known_error": "We have no test on bands as narrow as its holes', whose masses depend strongly on the functional, and whose real carriers often hop as small polarons, while in our tests the electrons' masses of 12 semiconductors were 8% off HSE06's."}}, "run_times": {"this_property": ["r²SCAN single point with band energies, 2 runs (14 atoms, 4×4×4 k-mesh): 5 s (bands at 20 k-points) and 10 s (bands at 74 k-points) on 4 vCPUs (AMD EPYC).", "r²SCAN single point with band energies, 4 runs (14 atoms, 4×4×4 k-mesh): from 7 s (bands at 246 k-points) to 26 s (bands at 320 k-points) on 16 vCPUs, summing to 63 s.", "BoltzTraP2, band interpolation and Boltzmann transport (14 atoms, 12 bands, 424 irreducible k-points): 25 s on 4 vCPUs (AMD EPYC).", "Together these used 19 vCPU-minutes."]}}